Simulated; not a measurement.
{"formula": "BaMg6Ag2", "space_group": "P4/mmm", "property": "orbital make-up of the electronic states", "method": {"name": "r²SCAN, with Löwdin's projections of the states", "program": "our DFT code", "known_error": "In our tests on 61 crystals, our DFT code and VASP agreed within 0.05 eV on a centre and 1 point on a share nine times in ten, but another choice of orbitals often changes a share by 10 to 60% of itself, and typically moves a centre by 0.1 eV, or by 0.3 for an early metal's d and 0.7 for a metal's p."}, "notes": ["Our DFT code projects the states on free atoms' orbitals, made orthogonal by Löwdin's method, and our own script averages over energy, so counts and shares are approximate.", "A shell's centre is the mean energy of the middle 80% of its filled states, over all its element's atoms, and its marks are the means around their 10% and 90% points. Its count includes its share of the bonds, so a formally empty shell has one too.", "Energies are from the Fermi level, and states are counted down to −12 eV, or −17 for Ba 5p. A shell may have gaps between its marks, so its centre is a mean and needn't be a level. Weight in a distant band can pull a mark far out, and the centre too.", "Densities of states are of both spins, and are converged to about 5%, except beside narrow peaks and in dips. Those at the Fermi level are averaged over about 0.1 eV, so beside a steep edge they take in its tail.", "The empty d shell of Ba is projected on for the shares, and not for the counts.", "The d shell of Ba is wide enough to take in part of the neighbours' states, so its weight at the Fermi level can be too high.", "These states are calculated without spin–orbit coupling, which would split Ba 5p."], "caution": "Some of these results are doubtful; see the notes after them.", "structure": {"cell": {"a": 4.616, "c": 10.511}, "sites": [["Ba", "1a", 0, 0, 0], ["Mg", "1b", 0, 0, 0.5], ["Mg", "1d", 0.5, 0.5, 0.5], ["Mg", "4i", 0, 0.5, 0.2947], ["Ag", "2h", 0.5, 0.5, 0.1379]], "relaxed_in": "r²SCAN", "starting_structure": "a calculated one from the Alexandria database"}, "values": {"filled_shells": {"Ba 5p": {"electrons_per_atom": 6.0, "centre_eV": -13.82, "lower_mark_eV": -13.9, "upper_mark_eV": -13.7}, "Ag 4d": {"electrons_per_atom": 9.9, "centre_eV": -5.05, "lower_mark_eV": -5.4, "upper_mark_eV": -4.6}}, "states_at_the_fermi_level_per_eV_per_atom": 0.46, "mean_states_per_eV_per_atom_in_ranges_from_the_fermi_level": {"−1.5 to 0 eV": 0.43, "−0.3 to 0 eV": 0.47, "0 to 0.3 eV": 0.45, "0 to 1.5 eV": 0.43}, "shares_at_the_fermi_level_percent": {"Ba 5d": 21, "Ag 4d": 2, "the rest": 78}, "states_at_the_fermi_level_per_eV_per_atom_of_its_element": {"Ba 5d": 0.86, "Ag 4d": 0.032}}, "ground_state": {"method": "r²SCAN", "program": "our DFT code", "energy_above_hull_meV_per_atom": 46, "magnetic_order": "none"}, "notes_on_the_results": {"notes": ["Within 1.5 eV of the Fermi level the density of states, per eV and atom and averaged over about 0.1 eV, is highest (0.52) at −0.50 eV. Within 1.5 eV of the Fermi level it is lowest (0.32) at the lower end of that range.", "The rest of the states lies in shells that aren't named, such as most elements' outer s, or in no orbital, as between the atoms. At the Fermi level it is so large that the named shells are a poor description. Most metals' empty p shells aren't projected on, so their neighbours' counts and shares take in part of that weight."]}, "run_times": {"this_property": ["Our DFT code, r²SCAN single point with density of states, 2 runs (9 atoms, 256 k-points, 1,372-point k-mesh for the density of states): 14 to 15 s each on 16 vCPUs (AMD EPYC).", "Of these, the runs added for the analysis of the shells (methods run: r²SCAN) used 4.0 vCPU-minutes.", "Of these, the runs added for the analysis of the Fermi level (methods run: r²SCAN) used 3.7 vCPU-minutes.", "A calculation may also rest on runs that weren't added for it."]}}